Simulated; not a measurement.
{"formula": "MgGa8Al2", "space_group": "P-1", "property": "band gap", "method": {"name": "HSE06, without phonons or spin–orbit coupling", "program": "dft", "known_error": "In our tests HSE06 closed several narrow gaps, of up to 0.3 eV, and an optical one of 0.75 eV. A zero can also be false where the real crystal has a lower symmetry."}, "notes": ["The remaining notes are on the crystal's structure and ground state.", "The crystal's structure is within 0.1 Å of space group C2/m."], "values": {"band_gap_eV": 0.0}, "structure": {"cell": {"a": 3.843, "b": 6.864, "c": 7.838, "alpha": 74.5, "beta": 76.21, "gamma": 90.05}, "sites": [["Mg", "1a", 0, 0, 0], ["Ga", "2i", 0.0981, 0.4231, 0.807], ["Ga", "2i", 0.1794, 0.8945, 0.6392], ["Ga", "2i", 0.3498, 0.8228, 0.2993], ["Ga", "2i", 0.45, 0.2963, 0.0997], ["Al", "2i", 0.2785, 0.3765, 0.443]], "relaxed_in": "r²SCAN", "starting_structure": "a calculated one from the Alexandria database"}, "ground_state": {"method": "r²SCAN", "program": "dft", "energy_above_hull_meV_per_atom": 108, "band_gap_eV": 0.0, "magnetic_order": "none"}, "run_times": {"this_property": ["HSE06 single point with band energies (11 atoms, 72 k-points, bands at 13 k-points): 30 s on 16 vCPUs (AMD EPYC)."]}}